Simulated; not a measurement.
{"formula": "CoAs3", "space_group": "Im-3", "property": "the optical frequencies, with the atoms that move in each", "method": {"name": "lattice dynamics at Γ, starting from the crystal as relaxed in r²SCAN+rVV10", "program": "our DFT code", "run_in": "r²SCAN+rVV10", "as_run": ["Our DFT code calculated the vibrations at Γ from displacements in r²SCAN+rVV10, for the relaxed crystal."], "in_general": "The harmonic frequencies at the zone centre of the primitive cell are calculated in the ground state's own method and magnetic order, for a metal or an insulator. They leave out the longitudinal shift, anharmonicity and the rest of the zone, so they can't show that a crystal is stable. Against 15 or more crystals' measurements, r²SCAN's and HSE06's highest frequency was typically 2 or 3% off, more if soft. Our DFT code gives the force constants, or VASP the forces on displaced atoms, from which our own scripts take them. The scripts impose the crystal's symmetry and the acoustic sum rule, and find the modes."}, "notes": ["Our DFT code calculated the vibrations at Γ from displacements in r²SCAN+rVV10, for the relaxed crystal."], "structure": {"cell": {"a": 8.175}, "sites": [["Co", "8c", 0.25, 0.25, 0.25], ["As", "24g", 0, 0.1508, 0.3416]], "relaxed_in": "r²SCAN+rVV10", "starting_structure": "a measured one from the Crystallography Open Database"}, "values": {"lowest_optical_vibration_at_Γ_in_cm⁻¹": 125, "highest_vibration_at_Γ_without_the_longitudinal_shift_in_cm⁻¹": 325}, "notes_on_the_results": {"notes": ["Optical vibrations at Γ in cm⁻¹, each with the element that has the largest share of its kinetic energy: 125 (×3, 98% As), 131 (×3, 100% As), 167 (65% As), 170 (×3, 86% As), 175 (×3, 100% As), 189 (×2, 63% As), 198 (×2, 100% As), 210 (×3, 90% As), 221 (×3, 100% As), 221 (100% As), 247 (×3, 63% As), 256 (×3, 100% As), 262 (100% As), 273 (×2, 100% As), 295 (×3, 79% Co), 305 (65% Co), 310 (×3, 62% Co), 317 (×2, 63% Co), 325 (×3, 75% Co). In a polar crystal these are the transverse frequencies.", "Each element's frequency in cm⁻¹, if one of its atoms moved in every primitive cell, all in step, with the other atoms held, as a root mean square over sites and directions: Co 280 and As 211. The root mean square of all the frequencies at Γ, with the three acoustic ones as zero, is 230 cm⁻¹."]}, "run_times": {"this_calculation": ["Our DFT code, r²SCAN+rVV10 finite-difference Γ-point phonons with their ground state (16 atoms, 6×6×6 k-mesh): 3.3 min on 16 vCPUs (AMD EPYC)."]}}